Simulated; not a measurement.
{"formula": "V12Fe3Co", "space_group": "Pmmm", "property": "electric field gradients and quadrupole couplings", "method": {"name": "r²SCAN", "program": "dft", "known_error": "In our tests on 74 crystals, none a known magnet or with a U, 83 quadrupole couplings lay typically 10% from the measured ones, but small ones can be far off, and in four salts with nearly degenerate d orbitals Fe's Mössbauer splittings were mostly 1.6 to 3 times too large."}, "notes": ["The gradients are for atoms at rest. Vzz is the tensor's principal value of largest size. A coupling is the size of eQVzz/h, for the isotope's tabulated quadrupole moment Q (Stone, IAEA, INDC(NDS)-0833, 2021). A site's number counts its element's sites in the structure's order.", "The gradients are those of the magnetic state, whose order, uneven filling of the orbitals or slight distortion can give a site a gradient or an asymmetry that the structure's symmetry forbids. Where it makes a site's atoms differ, the largest is given. An NQR line leaves out the hyperfine field of that order, which would split it.", "The remaining notes are on the crystal's structure and ground state.", "r²SCAN puts the magnetic metals Cr, Fe and Co too low in energy beside many of their compounds, so one that has been made can seem unstable, most of all where that element is among its competing phases.", "r²SCAN can give a metal moments that are too large, or that the real one lacks, and can choose the wrong order."], "caution": "Some of these results are doubtful; see the notes after them.", "values": {"sites": {"V1": {"Vzz_1e21_V_per_m2": 4.65, "asymmetry": 0.02, "Vzz_axis": "along a (towards a neighbouring V)", "isotope": "51V", "quadrupole_coupling_size_MHz": 5.84, "highest_NQR_line_MHz": 1.25}, "V2": {"Vzz_1e21_V_per_m2": 4.07, "asymmetry": 0.21, "Vzz_axis": "along a (towards a neighbouring V)", "isotope": "51V", "quadrupole_coupling_size_MHz": 5.12, "highest_NQR_line_MHz": 1.09}, "V3": {"Vzz_1e21_V_per_m2": 4.21, "asymmetry": 0.04, "Vzz_axis": "along c (towards a neighbouring V)", "isotope": "51V", "quadrupole_coupling_size_MHz": 5.3, "highest_NQR_line_MHz": 1.14}, "V4": {"Vzz_1e21_V_per_m2": 4.33, "asymmetry": 0.18, "Vzz_axis": "along c (towards a neighbouring V)", "isotope": "51V", "quadrupole_coupling_size_MHz": 5.44, "highest_NQR_line_MHz": 1.16}, "V5": {"Vzz_1e21_V_per_m2": 4.34, "asymmetry": 0.12, "Vzz_axis": "along b (towards a neighbouring V)", "isotope": "51V", "quadrupole_coupling_size_MHz": 5.45, "highest_NQR_line_MHz": 1.17}, "Fe1": {"Vzz_1e21_V_per_m2": 0.34, "asymmetry": 0.57}, "Fe2": {"Vzz_1e21_V_per_m2": -0.18, "asymmetry": 0.28}, "Co": {"Vzz_1e21_V_per_m2": 0.22, "asymmetry": 0.85, "isotope": "59Co", "quadrupole_coupling_size_MHz": 2.24, "highest_NQR_line_MHz": 0.444}}}, "structure": {"cell": {"a": 4.632, "b": 4.632, "c": 9.268}, "sites": [["V", "2i", 0.25, 0, 0], ["V", "2j", 0.2498, 0, 0.5], ["V", "2r", 0, 0.5, 0.126], ["V", "2r", 0, 0.5, 0.3757], ["V", "4v", 0.5, 0.2494, 0.2505], ["Fe", "1f", 0.5, 0.5, 0], ["Fe", "2q", 0, 0, 0.2509], ["Co", "1h", 0.5, 0.5, 0.5]], "relaxed_in": "r²SCAN", "starting_structure": "a guess, made by putting other elements into another crystal's structure, and relaxing or resizing it with learned potentials"}, "ground_state": {"method": "r²SCAN", "program": "dft", "energy_above_hull_meV_per_atom": 10, "magnetic_order": "antiferromagnetic"}, "notes_on_the_results": {"notes": ["By Löwdin's projections, V1's d orbitals hold 4.04 electrons, and dxy + dx²−y² − (dxz + dyz)/2 − dz² is −0.33, with z along the axis of Vzz; V4's d orbitals hold 4.03 electrons, and dxy + dx²−y² − (dxz + dyz)/2 − dz² is −0.37, with z along the axis of Vzz; V5's d orbitals hold 4.04 electrons, and dxy + dx²−y² − (dxz + dyz)/2 − dz² is −0.34, with z along the axis of Vzz. These counts move charge from anions to cations, so they compare only between sites with like neighbours, and to about 0.03 electron. A positive imbalance makes Vzz more positive, but uneven p orbitals, which aren't counted, often outweigh it.", "At Fe1, Fe2 and Co, a coarser mesh of k-points may change the gradient by up to a quarter, or by 0.04 × 10²¹ V/m² where it is small.", "Where the asymmetry is near 1, Vzz's sign and axis say little."]}, "run_times": {"this_property": ["r²SCAN single point with electric field gradients, 2 runs (32 atoms, spin-polarised): 84 s (160 k-points) and 2.4 min (256 k-points) on 16 vCPUs (AMD EPYC).", "r²SCAN single point (32 atoms, 224 k-points, spin-polarised): 2.6 min on 16 vCPUs (AMD EPYC).", "Together these used 1.7 vCPU-hours."]}}